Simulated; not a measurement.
{"formula": "Co2FeO4", "space_group": "P4_122", "property": "magnetic ground state among collinear orders", "method": {"name": "r²SCAN+U (U = 2.3 eV on Co and 2.5 eV on Fe)", "program": "dft", "known_error": "On oxides and halides with a U in our tests, it told rightly whether a magnet has a net moment or is an antiferromagnet in 158 of 184, missed measured ordered moments by 0.3 μB on average, and gave an order to 10 of 11 that really have none. Its competing phases and elements may have used any of our builds. Put on one zero, their energies agreed within 0.13 meV per atom in nine of ten, but about one magnetic run in fifty ended in another state."}, "notes": ["The moments are spins alone, and a site's is that within a sphere whose radius is about 0.4 of its atom's shortest bond.", "A label such as Co1 counts that element's sites, in the structure's order.", "In our tests on oxides, the gap in r²SCAN with a U missed measured ones by 0.5 eV on average, and was about as often too wide as too narrow."], "caution": "Some of these results are doubtful; see the notes after them.", "structure": {"cell": {"a": 5.852, "c": 8.244}, "sites": [["Co", "4a", 0, 0.2435, 0], ["Co", "4c", 0.2477, 0.2477, 0.375], ["Fe", "4b", 0.5, 0.2423, 0], ["O", "8d", 0.0198, 0.2392, 0.7671], ["O", "8d", 0.2405, 0.4717, 0.9946]], "relaxed_in": "r²SCAN+U (U = 2.3 eV on Co and 2.5 eV on Fe)", "starting_structure": "a calculated one from the Open Quantum Materials Database"}, "values": {"magnetic_order": "ferrimagnetic", "kind_of_order_is_decided_in_this_method": true, "net_moment_μB_per_formula_unit": 2.0, "magnetisation_T": 0.33, "site_moments_μB": {"Co1": -0.03, "Co2": -2.45, "Fe": 3.98, "O1": 0.07, "O2": 0.15}, "list_of_orders": [{"order": "the ground state's order (spins opposed in none of the Fe–Fe pairs at 2.98 Å, all of the Co2–Fe pairs at 3.39 Å and all at 3.43 Å)", "energy_meV_per_magnetic_atom": -75}, {"order": "spins opposed in none of the Fe–Fe pairs at 2.98 Å, 3/4 of the Co2–Fe pairs at 3.39 Å and 3/4 at 3.43 Å", "energy_meV_per_magnetic_atom": -60}, {"order": "spins opposed in none of the Fe–Fe pairs at 2.98 Å, none of the Co2–Fe pairs at 3.39 Å and all at 3.43 Å", "energy_meV_per_magnetic_atom": -57}, {"order": "spins opposed in all of the Fe–Fe pairs at 2.98 Å, half of the Co2–Fe pairs at 3.39 Å and half at 3.43 Å", "energy_meV_per_magnetic_atom": -40}, {"order": "parallel spins", "energy_meV_per_magnetic_atom": 0}]}, "measured": ["Measured on FeCo2O4 (spinel, Fd-3m): saturation moment per atom 0.143 μB.", "Measured on FeCo2O4 (spinel, Fd-3m): saturation moment per atom 0.14 μB (0 K)."], "ground_state": {"method": "r²SCAN+U", "program": "dft", "energy_above_hull_meV_per_atom": 18}, "notes_on_the_results": {"notes": ["By their coarse meshes of k-points, the list's energies can be several meV off.", "Spins are parallel out to 2.97 Å, and opposed in all of the Co2–Fe pairs at 3.39 Å and in all at 3.43 Å.", "This is the lowest state found from 37 collinear starts. The list's distances and energies, per magnetic atom, are from rougher runs with fewer k-points, on the structure relaxed from parallel spins. With the two compared states relaxed and with the full k-points, this state lies 77 meV per magnetic atom below parallel spins. The list leaves out further states. The atoms that count as magnetic here are half of the Co and all of the Fe.", "The electrons with a U may settle in several states, and this is the lowest that a search found in this cell.", "In r²SCAN+U, the closest state found with a higher spin on some of its Co lies 478 meV per such Co above the ground state. The balance between spin states depends strongly on the U, so the real crystal may be in another.", "Its low-spin Co has almost no moment, but its two spins fill different mixtures of the d orbitals. This method can give that near a spin crossover, and it may not be real.", "Its competing phases had fewer starts in their searches, so one with Co may have a lower state too, which would raise the energy above the hull."]}}